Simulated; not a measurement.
{"formula": "Sc3Co2Ga7", "space_group": "P2/m", "property": "plasma frequency and Fermi velocity", "method": {"name": "r²SCAN", "program": "The DFT code and BoltzTraP2 26.3.1", "known_error": "In our tests on 28 metals, its plasma frequencies missed the measured ones by 13% in the median and were mostly too high, most of all in the magnets Fe and FeSn, at 1.7 and 2.6 times the measured."}, "notes": ["BoltzTraP2 interpolated the bands from 3014 irreducible k-points. The sums over the Fermi surface are at 300 K, without spin–orbit coupling. The plasma frequency is Drude's, unscreened. All electrons are taken to have one mean free path λ, which isn't calculated. Correlations that make electrons heavier are left out.", "These are the figures of the magnetic order that is given, and can change much with that order.", "The remaining notes are on the crystal's structure and ground state.", "r²SCAN puts the magnetic metals Cr, Fe and Co too low in energy beside many of their compounds, so one that has been made can seem unstable, most of all where that element is among its competing phases."], "caution": "The crystal's structure or ground state is in some doubt; see the notes after the results.", "structure": {"cell": {"a": 3.994, "b": 3.971, "c": 12.709, "beta": 98.98}, "sites": [["Sc", "1a", 0, 0, 0], ["Sc", "2n", 0.3175, 0.5, 0.6388], ["Co", "2m", 0.1284, 0, 0.261], ["Ga", "1e", 0.5, 0.5, 0], ["Ga", "2m", 0.2219, 0, 0.443], ["Ga", "2m", 0.4174, 0, 0.8318], ["Ga", "2n", 0.0831, 0.5, 0.1676]], "relaxed_in": "r²SCAN", "starting_structure": "a calculated one from the Alexandria database"}, "values": {"plasma_frequency_eV": 2.55, "rms_fermi_velocity_1e5_m_per_s": 3.04, "resistivity_times_mean_free_path_1e-16_ohm_m2": 24.7, "lowest_plasma_frequency_eV": 1.49, "highest_plasma_frequency_eV": 3.06, "resistivity_times_mean_free_path_along_best_axis_1e-16_ohm_m2": 17.3, "resistivity_times_mean_free_path_along_worst_axis_1e-16_ohm_m2": 71.3}, "ground_state": {"method": "r²SCAN", "program": "dft", "energy_above_hull_meV_per_atom": 74, "magnetic_order": "antiferromagnetic"}, "notes_on_the_results": {"notes": ["The plasma frequency is 3.06 eV along b, 2.82 at 3° from a and 1.49 at 3° from the normal to the ab plane, with a root mean square of 2.55. On their own k-mesh, these sums have 0.45 states per eV and atom at the Fermi level.", "The resistivity times λ is 17.3 × 10⁻¹⁶ Ω m² along b, 20.2 at 3° from a and 71.3 at 3° from the normal to the ab plane, with a harmonic mean of 24.7.", "The remaining notes are on the crystal's structure and ground state.", "Only some starts reach its moments, and DFT often gives such a metal moments that the real one lacks, so this one's may not be real."]}, "run_times": {"this_property": ["r²SCAN single point with band energies, 16 runs (24 atoms, 243 k-points, spin-polarised): from 1.9 min (bands at 57 k-points) to 7.8 min (bands at 320 k-points) on 16 vCPUs, summing to 77 min.", "BoltzTraP2, band interpolation and Boltzmann transport, 5 runs (24 atoms, 20 bands): from 4 s (57 irreducible k-points) to 64 s (3,014 irreducible k-points) on 4 vCPUs, summing to 96 s.", "Together these used 21 vCPU-hours."]}}